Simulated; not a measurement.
{"formula": "Ca3LaY2Te6", "space_group": "C2/m", "property": "plasma frequency and Fermi velocity", "method": {"name": "r²SCAN+rVV10", "program": "The DFT code and BoltzTraP2 26.3.1", "known_error": "In our tests on 28 metals, its plasma frequencies missed the measured ones by 13% in the median and were mostly too high, most of all in the magnets Fe and FeSn, at 1.7 and 2.6 times the measured."}, "notes": ["BoltzTraP2 interpolated the bands from 1241 irreducible k-points. The sums over the Fermi surface are at 300 K, without spin–orbit coupling. The plasma frequency is Drude's, unscreened. All electrons are taken to have one mean free path λ, which isn't calculated. Correlations that make electrons heavier are left out."], "values": {"plasma_frequency_eV": 3.72, "rms_fermi_velocity_1e5_m_per_s": 6.18, "resistivity_times_mean_free_path_1e-16_ohm_m2": 22.8, "lowest_plasma_frequency_eV": 3.02, "highest_plasma_frequency_eV": 4.02, "resistivity_times_mean_free_path_along_best_axis_1e-16_ohm_m2": 19.6, "resistivity_times_mean_free_path_along_worst_axis_1e-16_ohm_m2": 33.2}, "structure": {"cell": {"a": 7.651, "b": 13.241, "c": 7.766, "beta": 109.32}, "sites": [["Ca", "2a", 0, 0, 0], ["Ca", "4g", 0, 0.3374, 0], ["La", "2d", 0, 0.5, 0.5], ["Y", "4h", 0, 0.1675, 0.5], ["Te", "4i", 0.2396, 0, 0.7492], ["Te", "8j", 0.2441, 0.1717, 0.2482]], "relaxed_in": "r²SCAN+rVV10", "starting_structure": "a calculated one from the Alexandria database"}, "ground_state": {"method": "r²SCAN+rVV10", "program": "dft", "energy_above_hull_meV_per_atom": 37, "magnetic_order": "none"}, "notes_on_the_results": {"notes": ["The plasma frequency is 4.02 eV along b, 4.01 along a and 3.02 normal to the ab plane, with a root mean square of 3.72. On their own k-mesh, these sums have 0.43 states per eV and atom at the Fermi level.", "The resistivity times λ is 19.6 × 10⁻¹⁶ Ω m² along b, 20.0 along a and 33.2 normal to the ab plane, with a harmonic mean of 22.8."]}, "run_times": {"this_property": ["r²SCAN+rVV10 single point with band energies, 7 runs (12 atoms, 5×5×5 k-mesh): from 17 s (bands at 68 k-points) to 72 s (bands at 1,241 k-points) on 16 vCPUs (AMD EPYC), summing to 4.0 min.", "BoltzTraP2, band interpolation and Boltzmann transport, 4 runs (12 atoms, 5 bands): from 3 s (68 irreducible k-points) to 8 s (1,241 irreducible k-points) on 4 vCPUs (AMD EPYC), summing to 17 s.", "Together these used 66 vCPU-minutes."]}}